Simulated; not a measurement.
{"formula": "HfTi4Zn", "space_group": "P4/mmm", "property": "orbital make-up of the electronic states", "method": {"name": "r²SCAN, with Löwdin's projections of the states", "program": "our DFT code", "known_error": "In our tests on 61 crystals, our DFT code and VASP agreed within 0.05 eV on a centre and 1 point on a share nine times in ten, but another choice of orbitals often changes a share by 10 to 60% of itself, and typically moves a centre by 0.1 eV, or by 0.3 for an early metal's d and 0.7 for a metal's p."}, "notes": ["Our DFT code projects the states on free atoms' orbitals, made orthogonal by Löwdin's method, and our own script averages over energy, so counts and shares are approximate.", "A shell's centre is the mean energy of the middle 80% of its filled states, over all its element's atoms, and its marks are the means around their 10% and 90% points. Its count includes its share of the bonds, so a formally empty shell has one too.", "In our tests against measurement (in arXiv:1505.05245 and arXiv:2007.11150), r²SCAN put the d states of Zn and Cd 1.6 to 3.2 eV too high.", "Energies are from the Fermi level, and states are counted down to −17 eV. A shell may have gaps between its marks, so its centre is a mean and needn't be a level. Weight in a distant band can pull a mark far out, and the centre too.", "Densities of states are of both spins, and are converged to about 5%, except beside narrow peaks and in dips. Those at the Fermi level are averaged over about 0.1 eV, so beside a steep edge they take in its tail.", "The rest of the states lies in shells that aren't named, such as most elements' outer s, or in no orbital, as between the atoms. Most metals' empty p shells aren't projected on, so their neighbours' counts and shares take in part of that weight.", "These states are calculated without spin–orbit coupling, which would split Hf 5d."], "structure": {"cell": {"a": 2.997, "c": 11.726}, "sites": [["Hf", "1a", 0, 0, 0], ["Ti", "2g", 0, 0, 0.3506], ["Ti", "2h", 0.5, 0.5, 0.1885], ["Zn", "1d", 0.5, 0.5, 0.5]], "relaxed_in": "r²SCAN", "starting_structure": "a calculated one from the Alexandria database"}, "values": {"filled_shells": {"Hf 5d": {"electrons_per_atom": 3.3, "centre_eV": -1.51, "lower_mark_eV": -3.1, "upper_mark_eV": -0.2}, "Ti 3d": {"electrons_per_atom": 2.9, "centre_eV": -1.28, "lower_mark_eV": -2.9, "upper_mark_eV": -0.3}, "Zn 3d": {"electrons_per_atom": 9.9, "centre_eV": -7.3, "lower_mark_eV": -7.5, "upper_mark_eV": -7.1}}, "states_at_the_fermi_level_per_eV_per_atom": 1.19, "mean_states_per_eV_per_atom_in_ranges_from_the_fermi_level": {"−1.5 to 0 eV": 1.2, "−0.3 to 0 eV": 1.08, "0 to 0.3 eV": 1.24, "0 to 1.5 eV": 1.47}, "shares_at_the_fermi_level_percent": {"Ti 3d": 64, "Hf 5d": 20, "the rest": 15}, "states_at_the_fermi_level_per_eV_per_atom_of_its_element": {"Hf 5d": 1.43, "Ti 3d": 1.15, "Zn 3d": 0.018}}, "ground_state": {"method": "r²SCAN", "program": "our DFT code", "energy_above_hull_meV_per_atom": 67, "magnetic_order": "none"}, "notes_on_the_results": {"notes": ["Within 1.5 eV of the Fermi level the density of states, per eV and atom and averaged over about 0.1 eV, is highest (2.45) at +1.15 eV. Within 1.5 eV of the Fermi level it is lowest (0.93) at −0.55 eV."]}, "run_times": {"this_property": ["Our DFT code, r²SCAN single point with density of states (6 atoms, 432 k-points, 2,904-point k-mesh for the density of states): 35 s on 4 vCPUs (AMD EPYC)."]}}